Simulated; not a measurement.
{"formula": "Pt6Cu5Al", "space_group": "Cmmm", "property": "plasma frequency and Fermi velocity", "method": {"name": "r²SCAN", "program": "The DFT code and BoltzTraP2 26.3.1", "known_error": "In our tests on 28 metals, its plasma frequencies missed the measured ones by 13% in the median and were mostly too high, most of all in the magnets Fe and FeSn, at 1.7 and 2.6 times the measured."}, "notes": ["BoltzTraP2 interpolated the bands from 3860 irreducible k-points. The sums over the Fermi surface are at 300 K, without spin–orbit coupling. The plasma frequency is Drude's, unscreened. All electrons are taken to have one mean free path λ, which isn't calculated. Correlations that make electrons heavier are left out."], "structure": {"cell": {"a": 3.95, "b": 11.824, "c": 6.958}, "sites": [["Pt", "4k", 0, 0, 0.2595], ["Pt", "8n", 0, 0.3339, 0.2491], ["Cu", "2b", 0.5, 0, 0], ["Cu", "4i", 0, 0.1636, 0], ["Cu", "4j", 0, 0.1718, 0.5], ["Al", "2c", 0.5, 0, 0.5]], "relaxed_in": "r²SCAN", "starting_structure": "a calculated one from the Alexandria database"}, "values": {"plasma_frequency_eV": 5.92, "rms_fermi_velocity_1e5_m_per_s": 6.71, "resistivity_times_mean_free_path_1e-16_ohm_m2": 10.1, "lowest_plasma_frequency_eV": 5.71, "highest_plasma_frequency_eV": 6.19, "resistivity_times_mean_free_path_along_best_axis_1e-16_ohm_m2": 9.16, "resistivity_times_mean_free_path_along_worst_axis_1e-16_ohm_m2": 11.3}, "ground_state": {"method": "r²SCAN", "program": "dft", "energy_above_hull_meV_per_atom": 4, "magnetic_order": "none"}, "notes_on_the_results": {"notes": ["The plasma frequency is 6.19 eV along a, 5.84 along b and 5.71 along c, with a root mean square of 5.92. On their own k-mesh, these sums have 0.40 states per eV and atom at the Fermi level.", "The resistivity times λ is 9.16 × 10⁻¹⁶ Ω m² along a, 10.1 along b and 11.3 along c, with a harmonic mean of 10.1."]}, "run_times": {"this_property": ["r²SCAN single point with band energies, 14 runs (12 atoms, 300 k-points): from 10 s (bands at 88 k-points) to 30 s (bands at 772 k-points) on 16 vCPUs (AMD EPYC), summing to 5.3 min.", "BoltzTraP2, band interpolation and Boltzmann transport, 4 runs (12 atoms, 9 bands): from 12 s (551 irreducible k-points) to 21 s (1,428 irreducible k-points) on 4 vCPUs, summing to 62 s.", "BoltzTraP2, band interpolation and Boltzmann transport (12 atoms, 9 bands, 3,860 irreducible k-points): 59 s on 32 vCPUs (AMD EPYC).", "Together these used 2.0 vCPU-hours."]}}